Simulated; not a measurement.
{"formula": "Mn4Se5S", "space_group": "C2/m", "property": "Bader charges", "method": {"name": "r²SCAN, with Bader's analysis of the density", "program": "our DFT code", "known_error": "In our tests on over 100 crystals, our DFT code's and VASP's mean charges of an element differed by 0.01 e in the median, and by about 0.3 e at most, in perchlorates, where our DFT code's match a calculation with all the electrons."}, "notes": ["Sites are numbered by element in the order of the structure's list, and are given only where an element's atoms differ by 0.05 e or more.", "A Bader charge is not an oxidation state: in a salt it's usually smaller, and in an alloy it also counts how the atoms share the space.", "Our own script averages the atoms' charges, and gives any maximum of the density on a bond between two like atoms of a non-metal or metalloid to those atoms.", "Electrons between the atoms, as in an electride, count as an atom's unless the density has a maximum there.", "The remaining notes are on the crystal's structure and ground state.", "Without a U, r²SCAN can turn an insulating sulfide or selenide with moments into a metal, as r²SCAN did GaV₄S₈ in our tests, though most such metals had no gap in HSE06 either.", "r²SCAN can give a metal moments that are too large, or that the real one lacks, and can choose the wrong order.", "r²SCAN's large moments on Mn made several metals' volumes over 5% too large in our tests."], "structure": {"cell": {"a": 16.07, "b": 3.617, "c": 7.403, "beta": 103.23}, "sites": [["Mn", "4i", 0.167, 0, 0.593], ["Mn", "4i", 0.4969, 0, 0.247], ["Se", "2a", 0, 0, 0], ["Se", "4i", 0.3359, 0, 0.6447], ["Se", "4i", 0.3353, 0, 0.1782], ["S", "2c", 0, 0, 0.5]], "relaxed_in": "r²SCAN", "starting_structure": "a calculated one from the Alexandria database"}, "values": {"mean_charges_e": {"Mn": 1.22, "Se": -0.75, "S": -1.12}, "charges_of_unlike_sites_e": {"Se1": -0.88, "Se2": -0.76, "Se3": -0.67}, "mean_basin_volumes_Å3": {"Mn": 11.0, "Se": 28.7, "S": 22.1}}, "ground_state": {"method": "r²SCAN", "program": "our DFT code", "energy_above_hull_meV_per_atom": 54, "magnetic_order": "ferromagnetic"}, "run_times": {"this_property": ["Our DFT code, r²SCAN single point with Bader charges (10 atoms, 450 k-points, spin-polarised): 65 s on 16 vCPUs (AMD EPYC)."]}}